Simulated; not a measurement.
{"formula": "Fe5Ni7", "space_group": "C2/m", "property": "electric field gradients and quadrupole couplings", "method": {"name": "r²SCAN", "program": "our DFT code", "known_error": "In our tests on 74 crystals, none a known magnet or with a U, 83 quadrupole couplings lay typically 10% from the measured ones, but small ones can be far off, and in four salts with nearly degenerate d orbitals Fe's Mössbauer splittings were mostly 1.6 to 3 times too large."}, "notes": ["The gradients are for atoms at rest. Vzz is the tensor's principal value of largest size. A coupling is the size of eQVzz/h, for the isotope's tabulated quadrupole moment Q (Stone, IAEA, INDC(NDS)-0833, 2021). A site's number counts its element's sites in the structure's order.", "The gradient at Ni1, Ni2, Ni3 and Ni4 is less sure than the known error says. In our repeats of gradients over 0.3 × 10²¹ V/m² that passed our other checks, our DFT code's and VASP's sizes differed by over a quarter at 17 of 48 sites of Ni and 12 of 44 of Ir, against 4% of all others.", "The gradients are those of the magnetic state, whose order, uneven filling of the orbitals or slight distortion can give a site a gradient or an asymmetry that the structure's symmetry forbids. Where it makes a site's atoms differ, the largest is given. An NQR line leaves out the hyperfine field of that order, which would split it.", "The remaining notes are on the crystal's structure and ground state.", "r²SCAN puts the magnetic metals Cr, Fe and Co too low in energy beside many of their compounds, so one that has been made can seem unstable, most of all where that element is among its competing phases.", "r²SCAN can give a metal moments that are too large, or that the real one lacks, and can choose the wrong order."], "caution": "Some of these results are doubtful; see the notes after them.", "values": {"sites": {"Fe1": {"Vzz_1e21_V_per_m2": 0.66, "asymmetry": 0.63}, "Fe2": {"Vzz_1e21_V_per_m2": 0.56, "asymmetry": 0.65}, "Fe3": {"Vzz_1e21_V_per_m2": 0.92, "asymmetry": 0.66}, "Ni1": {"Vzz_1e21_V_per_m2": 0.94, "asymmetry": 0.89, "Vzz_axis": "along b (towards a neighbouring Ni)", "isotope": "61Ni", "quadrupole_coupling_size_MHz": 3.69, "highest_NQR_line_MHz": 2.07}, "Ni2": {"Vzz_1e21_V_per_m2": 0.85, "asymmetry": 0.2, "Vzz_axis": "along b (towards a neighbouring Ni)", "isotope": "61Ni", "quadrupole_coupling_size_MHz": 3.34, "highest_NQR_line_MHz": 1.68}, "Ni3": {"Vzz_1e21_V_per_m2": -2.7, "asymmetry": 0.47, "Vzz_axis": "along its bonds to Fe and Ni", "isotope": "61Ni", "quadrupole_coupling_size_MHz": 10.6, "highest_NQR_line_MHz": 5.48}, "Ni4": {"Vzz_1e21_V_per_m2": -2.8, "asymmetry": 0.85, "Vzz_axis": "along c", "isotope": "61Ni", "quadrupole_coupling_size_MHz": 11.0, "highest_NQR_line_MHz": 6.11}}}, "structure": {"cell": {"a": 12.715, "b": 2.553, "c": 9.204, "beta": 116.79}, "sites": [["Fe", "2a", 0, 0, 0], ["Fe", "4i", 0.1625, 0, 0.4882], ["Fe", "4i", 0.2948, 0, 0.2462], ["Ni", "2d", 0, 0.5, 0.5], ["Ni", "4i", 0.0376, 0, 0.749], ["Ni", "4i", 0.3348, 0, 0.0029], ["Ni", "4i", 0.3691, 0, 0.7543]], "relaxed_in": "r²SCAN", "starting_structure": "a calculated one from the Alexandria database"}, "ground_state": {"method": "r²SCAN", "program": "our DFT code", "energy_above_hull_meV_per_atom": 60, "magnetic_order": "ferromagnetic"}, "notes_on_the_results": {"notes": ["By Löwdin's projections, Ni1's d orbitals hold 8.81 electrons, and dxy + dx²−y² − (dxz + dyz)/2 − dz² is +0.02, with z along the axis of Vzz; Ni3's d orbitals hold 8.84 electrons, and dxy + dx²−y² − (dxz + dyz)/2 − dz² is −0.06, with z along the axis of Vzz; Ni4's d orbitals hold 8.81 electrons, and dxy + dx²−y² − (dxz + dyz)/2 − dz² is −0.07, with z along the axis of Vzz. These counts move charge from anions to cations, so they compare only between sites with like neighbours, and to about 0.03 electron. A positive imbalance makes Vzz more positive, but uneven p orbitals, which aren't counted, often outweigh it.", "At Fe1, Fe2 and Fe3, a coarser mesh of k-points may change the gradient by up to a quarter, or by 0.04 × 10²¹ V/m² where it is small.", "Where the asymmetry is near 1, Vzz's sign and axis say little.", "The remaining notes are on the crystal's structure and ground state.", "Another structure of this formula, one from Alexandria in space group C2/m too but with its atoms arranged differently, lies 14 meV per atom below the crystal."]}, "run_times": {"this_property": ["Our DFT code, r²SCAN single point with electric field gradients, 2 runs (12 atoms, spin-polarised): 83 s (735 k-points) and 3.0 min (1,470 k-points) on 16 vCPUs (AMD EPYC).", "Our DFT code, r²SCAN single point (12 atoms, 735 k-points, spin-polarised): 1.8 min on 16 vCPUs (AMD EPYC).", "Together these used 99 vCPU-minutes."]}}